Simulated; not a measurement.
{"formula": "LaNi2Ga", "space_group": "R-3m", "property": "relaxed structure and formation energy", "method": {"name": "r²SCAN", "program": "dft", "known_error": "On alloys and other crystals with few anions or none in our tests, it missed measured formation enthalpies by 0.05 eV per atom and volumes by 1.5% on average. Its competing phases and elements may have used one too. Put on one zero, their energies agreed within 0.13 meV per atom in nine of ten, but about one magnetic run in fifty ended in another state."}, "notes": ["A learned potential took the relaxation's first steps, and DFT finished it. No distortion of lower symmetry was looked for, except any that an order of spins or orbitals brings, so the crystal may be unstable against one.", "The hull is built from a list of measured and predicted phases of these elements, in the same method. Most of those were relaxed by a learned potential and then loosely by DFT, which in a few left the potential's cell as it was.", "In our tests the cohesive energies of 22 transition metals missed by 0.4 eV per atom on average, and a compound carries its elements' errors in proportion.", "The states at the Fermi level are averaged over about 0.1 eV.", "The formation energy is relative to double hcp La, ferromagnetic fcc Ni and α-Ga."], "structure": {"cell": {"a": 4.169, "c": 14.51}, "sites": [["La", "3a", 0, 0, 0], ["Ni", "6c", 0, 0, 0.1948], ["Ga", "3b", 0, 0, 0.5]], "relaxed_in": "r²SCAN", "before_relaxation": {"source": "a calculated one from the Alexandria database", "space_group": "R-3m", "cell": {"a": 4.202, "c": 14.511}, "sites": [["La", "3a", 0, 0, 0], ["Ni", "6c", 0, 0, 0.1972], ["Ga", "3b", 0, 0, 0.5]]}}, "values": {"formation_energy_eV_per_atom": -0.508, "energy_above_hull_meV_per_atom": 3, "cohesive_energy_eV_per_atom": 4.53, "band_gap_eV": 0.0, "states_at_fermi_level_per_eV_per_atom": 0.69, "unenhanced_sommerfeld_coefficient_mJ_per_K2_per_mol_of_atoms": 1.62, "density_g_per_cm3": 7.43, "volume_Å3_per_atom": 18.2, "magnetic_order": "none", "dimensions_of_bonding": 3, "is_polar": false, "nearest_neighbours_Å": {"Ni–Ga": 2.44, "La–Ni": 2.83}, "neighbours": {"La": "8 Ni (2 at 2.83 and 6 at 3.14 Å) and 6 Ga at 3.41 Å", "Ni": "3 Ga at 2.44 Å, 3 Ni at 2.54 Å and 4 La (1 at 2.83 and 3 at 3.14 Å)", "Ga": "6 Ni at 2.44 Å and 6 La at 3.41 Å [icosahedron]"}, "lowest_mixture_of_other_formulas": [{"formula": "LaNiGa", "space_group": "P2_1/c", "share_of_atoms": 0.5, "formation_energy_eV_per_atom": -0.615, "structure_is_from": "the Materials Project"}, {"formula": "LaNi4Ga", "space_group": "Cmmm", "share_of_atoms": 0.5, "formation_energy_eV_per_atom": -0.408, "structure_is_by_analogy": true}], "energy_above_that_mixture_meV_per_atom": 3}, "notes_on_the_results": {"notes": ["Another structure of this formula, one built by analogy with a form of LaNi₂In, in space group Pmma, lies 2 meV per atom above the crystal, which counts as a tie, and its volume is about 3% smaller.", "No lower state came from starting with parallel or opposed spins."]}, "run_times": {"relaxation_and_ground_state": ["The learned potential PET-OMat, first guess at the structure, which DFT may not use (4 atoms): 7 s on 4 vCPUs (Intel Xeon).", "r²SCAN single point, 9 runs: from 5 s (4 atoms, 196 k-points, spin-polarised) to 16 s (8 atoms, 392 k-points, spin-polarised, light settings) on 4 vCPUs (AMD EPYC), summing to 71 s.", "r²SCAN single point, 2 runs (8 atoms, 392 k-points, spin-polarised, light settings): 11 s each on 16 vCPUs (AMD EPYC).", "r²SCAN relaxation (4 atoms, 675 k-points, 5 steps): 8 s on 4 vCPUs (AMD EPYC).", "r²SCAN relaxation (4 atoms, 3,125 k-points, 5 steps): 13 s on 16 vCPUs (AMD EPYC).", "r²SCAN single point with band energies (4 atoms, 675 k-points, bands at 317 k-points): 16 s on 4 vCPUs (AMD EPYC).", "Together these used 16 vCPU-minutes."]}}